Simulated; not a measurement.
{"formula": "K2Pb2Te2S", "space_group": "C2/m", "property": "orbital make-up of the electronic states", "method": {"name": "r²SCAN+rVV10, with Löwdin's projections of the states", "program": "our DFT code", "known_error": "In our tests on 61 crystals, our DFT code and VASP agreed within 0.05 eV on a centre and 1 point on a share nine times in ten, but another choice of orbitals often changes a share by 10 to 60% of itself, and typically moves a centre by 0.1 eV, or by 0.3 for an early metal's d and 0.7 for a metal's p."}, "notes": ["Our DFT code projects the states on free atoms' orbitals, made orthogonal by Löwdin's method, and our own script averages over energy, so counts and shares are approximate.", "A shell's centre is the mean energy of the middle 80% of its filled states, over all its element's atoms, and its marks are the means around their 10% and 90% points. Its count includes its share of the bonds, so a formally empty shell has one too.", "Energies are from the valence-band top, and states are counted down to −17 eV. A shell may have gaps between its marks, so its centre is a mean and needn't be a level. Weight in a distant band can pull a mark far out, and the centre too.", "The shares of the highest filled and the lowest empty state are means over any states that are degenerate with them. Those within 0.3 eV can differ, since a flatter band nearby can outweigh that state.", "The rest of the states lies in shells that aren't named, such as most elements' outer s, or in no orbital, as between the atoms. Most metals' empty p shells aren't projected on, so their neighbours' counts and shares take in part of that weight.", "These states are calculated without spin–orbit coupling, which would split Pb 6p and Te 5p.", "The remaining notes are on the crystal's structure and ground state.", "Without spin–orbit coupling, the gap in r²SCAN+rVV10 of a compound of Pb, Bi or Po can be far wider than the real one, as it is in PbTe and Bi₂Te₃.", "With spin–orbit coupling a gap in r²SCAN+rVV10 is usually too narrow, so it needn't be nearer the real one than the gap without."], "values": {"filled_shells": {"K 3p": {"electrons_per_atom": 6.0, "centre_eV": -14.34, "lower_mark_eV": -14.5, "upper_mark_eV": -14.2}, "Pb 6s": {"electrons_per_atom": 1.9, "centre_eV": -7.82, "lower_mark_eV": -10.6, "upper_mark_eV": -2.4}, "Pb 6p": {"electrons_per_atom": 1.8, "centre_eV": null, "lower_mark_eV": null, "upper_mark_eV": -1.6}, "Te 5s": {"electrons_per_atom": 1.8, "centre_eV": -10.69, "lower_mark_eV": -11.5, "upper_mark_eV": -8.2}, "Te 5p": {"electrons_per_atom": 4.6, "centre_eV": -2.05, "lower_mark_eV": -4.0, "upper_mark_eV": -0.7}, "S 3p": {"electrons_per_atom": 5.0, "centre_eV": -1.99, "lower_mark_eV": -3.9, "upper_mark_eV": -0.9}}, "shares_within_0.3_eV_of_the_valence_band_top_percent": {"Te 5p": 56, "S 3p": 20, "Pb 6s": 15, "Pb 6p": 6, "the rest": 3}, "shares_within_0.3_eV_of_the_conduction_band_bottom_percent": {"Pb 6p": 75, "Te 5p": 6, "Te 5s": 6, "S 3p": 2, "Pb 6s": 1, "the rest": 10}, "shares_of_the_highest_filled_state_percent": {"Te 5p": 57, "S 3p": 21, "Pb 6s": 15, "Pb 6p": 5, "the rest": 2}, "shares_of_the_lowest_empty_state_percent": {"Pb 6p": 79, "Te 5s": 7, "Te 5p": 5, "Pb 6s": 1, "the rest": 8}}, "structure": {"cell": {"a": 16.019, "b": 4.705, "c": 7.638, "beta": 116.41}, "sites": [["K", "4i", 0.4748, 0, 0.2445], ["Pb", "4i", 0.1906, 0, 0.2538], ["Te", "4i", 0.158, 0, 0.6189], ["S", "2a", 0, 0, 0]], "relaxed_in": "r²SCAN+rVV10", "starting_structure": "a calculated one from the Alexandria database"}, "ground_state": {"method": "r²SCAN+rVV10", "program": "our DFT code", "energy_above_hull_meV_per_atom": 89, "magnetic_order": "none"}, "notes_on_the_results": {"notes": ["Part of Pb 6p lies far down, among the s bands, which pull its lower mark down to −10.1 eV, and can pull its centre too, which comes out at −3.34 eV, so neither is given as a value.", "The highest energy at which K 3p holds most of the states is −14.20 eV, and the next band begins 1.85 eV above that."]}, "run_times": {"this_property": ["Our DFT code, r²SCAN+rVV10 single point with density of states (7 atoms, 144 k-points, 1,352-point k-mesh for the density of states): 81 s on 16 vCPUs (Intel Xeon)."]}}